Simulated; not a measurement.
{"defect": "interstitial Ga", "place": "0.6 Å into the amorphous In₃GaZn₂O₈ from interface 2, amorphous In₃GaZn₂O₈ over amorphous HfO₂", "stack": "amorphous HfO₂ on amorphous In₃GaZn₂O₈", "series": ["interstitial Ga in a stack of amorphous HfO₂ on amorphous In₃GaZn₂O₈, by its depth at interface 2, amorphous In₃GaZn₂O₈ over amorphous HfO₂"], "model": "The clean cell has 260 atoms and is 11.0 × 11.0 Å in the plane. It repeats 14 Å of amorphous In₃GaZn₂O₈ and 12 Å of amorphous HfO₂, with no vacuum. The periodic stack has 14 Å of amorphous In₃GaZn₂O₈ and 12 Å of amorphous HfO₂, with two abrupt interfaces and no hydrogen. Both glasses were melted and quenched together, with walls to keep their cations from mixing, on the learned potential NEP89, and then annealed on the learned potential PET-MAD, while a restraint kept the layers from polarising along the normal. This one was chosen from 8 that r²SCAN relaxed, by their energies, gaps, built-in fields and odd coordinations. It was quenched as InGaZnO₄, and In then replaced half of the Ga, evenly in depth and on the sites with more neighbours. r²SCAN aged it by keeping whichever of 812 local disturbances lowered it, and relaxed its atoms and its period at a fixed area. The glass rearranged on that replacement, with atoms moving by up to 2.3 Å, so a site may have other neighbours than in the InGaZnO₄ stack. The disorder of so small a cell leaves a built-in field of about 0.4 V/nm in the amorphous In₃GaZn₂O₈, in r²SCAN. It is one model of many possible local structures.", "method": "Plane-wave PAW DFT in our DFT code, with waves that fade out about a cutoff of 510 eV and end at 561, the one k-point (¼, ¼, ¼) and 0.01 eV of Gaussian smearing. The meta-GGA r²SCAN and the screened hybrid HSE06 each relaxed all the atoms, at a fixed lattice. The learned potential PET-MAD, which knows no charge, relaxed 116 starts near this site and proposed 31 forms. Rough neutral single points, and then the relaxed states' orbitals, suggested which charges could be stable with the Fermi level between about -0.2 and 3.8 eV on HSE06's scale below. No charge past ±4 was tried, nor past ±2 in a cell that differs from the clean one only by an O atom or an added H. r²SCAN relaxed the likeliest forms, and some that were built by rule, with the charge +3, +2, +1 or 0. In each charge that it held, it also relaxed any new form among the lowest two that another learned potential found from those forms and 32 or more distortions. That search had two rounds, whose starts and forms are counted together, repeats included. The second had more and other distortions, and handed up to twice as many forms to r²SCAN. HSE06 relaxed the lowest of them and further starts, with the charge +3 or +2. Each charge's lowest state was then solved again, in every functional, with a free spin and a search for lower electronic states. A charge counts only if it stays at the defect. Its periodic images are removed by this study's own solution of Komsa and Pasquarello's model, with a Gaussian charge and a fitted dipole between layers of calculated permittivity, lined up at the far atoms. As a check, HSE06 relaxed each state again in a cell of twice the area, without that search. A layer's band edges are calculated apart, in the same functional on a k-mesh, and lined up by the potential at its inner atoms. They are the bulk material's, and lack a thin layer's confinement, though a monolayer's are those of the lone sheet. A crystal's have r²SCAN's shift from spin–orbit coupling, which nothing else has, and a glass's lie in the tails of its bands. No energy has vibrations or temperature.", "known_errors": "Against 10 measured levels of dangling bonds at Si and SiC under SiO₂, HSE06 was 0.58 eV off on average (28% of the gap). That failed our check, as it did no better between like cases than predicting no change. On Si its +1/0 levels were on average 0.31 eV too low (28%), and its 0/−1 levels 0.13 eV too high (12%). On SiC those of a C adatom over a second-layer C, which may not be the measured centre, were 2.01 eV too high (62%). Against 46 measured levels of main-group defects in bulk crystals, placed in the middle of such stacks' channels, HSE06 gave a value for 43, and was 0.13 eV off on average (7% of the gap). That missed our marks, but beat predicting no change between like cases. Against 24 measured levels of transition metals placed likewise, HSE06 was 0.18 eV off on average (13% of the gap). That passed our check. Against 9 measured levels in insulators, which are less surely assigned, HSE06 gave a value for 7, and was 0.54 eV off on average (8% of the insulator's calculated gap), mostly too low. That missed our marks, but beat predicting no change between like cases. Against 36 measured valence offsets at insulators, HSE06 was 0.73 eV off on average (36% of their size), mostly too low. That missed our marks, but beat predicting no change between like cases. HSE06's isotropic hyperfine couplings were a median of 22% from 9 measured ones. That missed our marks, but beat predicting no change between like cases. A 4×4 k-mesh moved r²SCAN's formation energies of seven defects by up to 0.03 eV (about 1%) in a stack on Si that is 12 Å wide, and a Si vacancy's by 0.18 eV (about 5%) in one of 11 Å. The search for forms had one round unless the method says two, and it can miss a lower one, above all in a glass. After one round, a harder search put some charge over 0.1 eV lower in r²SCAN in 18 of 70 random defects, by 0.55 eV on average (19% of those formation energies) and up to 1.3. After two, a third round did so in 8 of 50 others, by 0.47 eV on average (23% of those formation energies) and up to 1.0. A state with fewer than two unpaired electrons had our DFT code's light search for lower electronic states, and its standard one lowered none of 180 such states. In 139 defects, VASP's r²SCAN levels on the same structures differed by 0.02 eV on average (0.8% of the first layer's HSE06 gap).", "notes": ["In HSE06 these atoms have left their sites in the clean stack, by up to 1.6 Å: in charge +3, Zn46. The energies and levels of such a charge include that rearrangement.", "In HSE06's charge +3 the stack has rebonded well beyond the defect, and an atom over 5 Å away has moved by over 1 Å. Its energy and levels include that rearrangement.", "In HSE06's charge +3 the atoms that have moved or rebonded reach nearly or right across the cell, so that form may need its own periodic images. ", "None of the other charges that were tried gave HSE06 a deep level in that range. This cell can't show a shallow level."], "conventions": "Edges, levels and orbitals count from each functional's own valence edge of amorphous In₃GaZn₂O₈, where that layer comes nearest to the defect. A formation energy has the Fermi level there, and exchanges atoms with α-Ga. A solid element has its r²SCAN structure, a dense k-mesh, and no spin unless it's Cr, Mn, Fe, Co or Ni. A hybrid's energy for a metal is a doubtful zero, as the program often warned there of an unstable state, and its search lowered Co and Ni by 0.1 to 0.3 eV an atom. Atoms keep their numbers in the clean stack. The near atoms' places count from the defect's centre, with z across the layers. Each is at its periodic image nearest that, so a bond may cross the cell's edge. An IAO charge is an atom's charge in our DFT code's intrinsic atomic orbitals.", "band_edges_eV": {"HSE06": {"amorphous In₃GaZn₂O₈": {"valence": 0.0, "conduction": 2.26}, "amorphous HfO₂": {"valence": 0.01, "conduction": 5.57}}, "HISS": {"amorphous In₃GaZn₂O₈": {"valence": 0.0, "conduction": 3.19}, "amorphous HfO₂": {"valence": 0.01, "conduction": 6.37}}, "TASK": {"amorphous In₃GaZn₂O₈": {"valence": 0.0, "conduction": 2.07}, "amorphous HfO₂": {"valence": -0.17, "conduction": 5.14}}, "r²SCAN": {"amorphous In₃GaZn₂O₈": {"valence": 0.0, "conduction": 1.18}, "amorphous HfO₂": {"valence": -0.09, "conduction": 4.35}}}, "lowest held charges as the Fermi level rises through the gap of amorphous In₃GaZn₂O₈": {"HSE06": ["+3"], "HISS": ["+3"], "TASK": ["+3"], "r²SCAN": ["+3"]}, "charge_states": [{"charge": "+3", "formation_energy_eV": {"HSE06": -8.03, "HISS": -9.79, "r²SCAN": -5.47}, "in_HSE06": {"net_spin_moment_mu_B": 0, "atoms": [{"atom": "Ga261", "bonds_angstrom": {"O125": 1.873, "O238": 1.924, "O96": 1.932, "O230": 2.062, "O99": 2.143, "O256": 2.252}, "iao_charge": 0.92}, {"atom": "In27", "bonds_angstrom": {"O75": 2.07, "O181": 2.099, "O240": 2.102, "O81": 2.105, "O234": 2.178}, "iao_charge": 1.13, "iao_charge_in_the_clean_stack": 1.16}, {"atom": "O207", "bonds_angstrom": {"Hf149": 2.041, "In31": 2.081, "Hf150": 2.196}, "bond_angles_degrees": [105.0, 114.5, 140.5], "iao_charge": -0.8, "iao_charge_in_the_clean_stack": -0.83}, {"atom": "In32", "bonds_angstrom": {"O70": 2.1, "O231": 2.131, "O75": 2.162, "O93": 2.215, "O233": 2.225, "O192": 2.255}, "iao_charge": 1.17, "iao_charge_in_the_clean_stack": 1.17}, {"atom": "O230", "bonds_angstrom": {"Zn50": 2.006, "Ga261": 2.062, "Hf155": 2.158, "In35": 2.188}, "bond_angles_degrees": [83.8, 95.0, 98.2, 100.6, 120.5, 143.0], "iao_charge": -0.93, "iao_charge_in_the_clean_stack": -0.99}, {"atom": "Zn46", "bonds_angstrom": {"O81": 1.905, "O238": 1.952, "O74": 1.994, "O99": 2.014}, "bond_angles_degrees": [88.8, 94.5, 99.3, 118.1, 120.3, 133.5], "iao_charge": 1.51, "iao_charge_in_the_clean_stack": 1.48}, {"atom": "O96", "bonds_angstrom": {"Ga261": 1.932, "Zn52": 2.025, "Zn49": 2.029, "Zn50": 2.185}, "bond_angles_degrees": [76.2, 82.3, 98.9, 99.7, 146.5, 173.0], "iao_charge": -1.19, "iao_charge_in_the_clean_stack": -1.39}, {"atom": "Zn53", "bonds_angstrom": {"O110": 1.888, "O204": 1.908, "O94": 1.954, "O67": 2.071}, "bond_angles_degrees": [86.6, 89.7, 105.4, 106.4, 121.3, 130.8], "iao_charge": 1.51, "iao_charge_in_the_clean_stack": 1.51}], "new_bonds_angstrom": {"In24–O231": 2.35, "In27–O240": 2.1, "In35–O230": 2.19, "In36–O222": 2.36, "Zn46–O74": 1.99, "Zn49–O99": 2.14, "Zn50–O124": 2.13, "Zn53–O67": 2.07, "O92–Hf180": 2.35, "O96–Ga261": 1.93, "O99–Ga261": 2.14, "O125–Ga261": 1.87, "Hf142–O199": 2.32, "O230–Ga261": 2.06, "O238–Ga261": 1.92, "O256–Ga261": 2.25}, "broken_bonds_angstrom": {"In27–O207": 3.58, "In32–O230": 3.41, "Zn46–O96": 3.2, "Zn53–O99": 2.73, "O125–Hf155": 2.91, "Hf152–O231": 3.18, "Hf155–O238": 3.71, "Hf159–O199": 3.7}, "largest_move_of_a_host_atom_angstrom": {"within 5 Å": 1.59, "beyond": 1.19}, "included_correction_for_periodic_images_eV": 0.41, "near_atoms_angstrom": {"Ga261": [0.0, 0.0, 0.0], "O125": [1.74, 0.14, -0.69], "O238": [-1.77, -0.76, -0.07], "O96": [0.2, 0.82, 1.74], "O230": [0.49, -1.94, 0.51], "O99": [-0.93, 1.84, -0.59], "O256": [-0.06, -0.96, -2.04], "Zn50": [1.13, -1.1, 2.21], "Zn46": [-2.59, 0.99, 0.18], "Zn49": [-0.43, 2.7, 1.3], "Hf162": [1.47, 0.44, -2.76], "Hf155": [1.14, -2.61, -1.44], "In35": [-1.42, -2.63, 1.34], "Hf149": [-2.15, -1.18, -2.18], "In39": [3.5, 0.54, 0.36], "O103": [-0.5, -1.67, 3.1], "O81": [-2.86, 0.95, 2.07], "O204": [1.91, 2.33, -2.09], "O70": [3.05, -1.06, 1.78], "Zn52": [1.46, 1.26, 3.26], "Zn53": [0.99, 3.69, -1.11], "O110": [0.9, 4.02, 0.74], "O234": [-3.11, -1.85, 2.45], "O74": [-3.85, 2.08, -0.92], "O207": [-4.04, -1.29, -1.43], "O192": [3.07, -3.19, -0.98], "In32": [3.67, -2.97, 1.18], "In27": [-4.55, -0.3, 1.98], "O94": [-0.35, 4.4, -2.34], "In31": [-4.46, -3.04, -0.39], "Hf150": [-5.03, 0.55, -2.12], "O231": [2.49, -4.69, 1.61], "O181": [5.33, 1.34, 1.27], "O75": [-5.38, -2.04, 1.22], "O67": [2.28, 5.11, -1.9], "O93": [4.24, -3.17, 3.32], "O240": [5.36, 0.08, 3.74], "O233": [5.14, -4.48, 0.47]}}, "higher_forms_without_the_electronic_search": {"HSE06": [{"eV_higher": 0.17, "net_spin_moment_mu_B": 0, "new_bonds_angstrom": {"In27–O240": 2.23, "O87–Hf166": 2.16, "O92–Hf180": 2.24, "O94–Ga261": 2.05, "O126–Ga261": 1.85, "Hf142–O199": 2.41, "Hf166–O194": 2.05, "O204–Ga261": 1.94, "O216–Ga261": 1.9, "O247–Ga261": 1.9}, "broken_bonds_angstrom": {"In27–O207": 2.96, "O126–Hf166": 3.48, "Hf159–O199": 3.69, "Hf166–O184": 3.56}}], "r²SCAN": [{"eV_higher": 0.1, "net_spin_moment_mu_B": 0, "new_bonds_angstrom": {"O87–Hf166": 2.16, "O92–Hf180": 2.25, "O94–Ga261": 2.04, "O126–Ga261": 1.86, "Hf142–O199": 2.41, "Hf166–O194": 2.05, "O204–Ga261": 1.95, "O216–Ga261": 1.91, "O247–Ga261": 1.9}, "broken_bonds_angstrom": {"In27–O207": 2.68, "O126–Hf166": 3.48, "Hf159–O199": 3.68, "Hf166–O184": 3.57}}]}}], "charges_tried_and_not_held": {"HSE06": {"+2": "an electron lay in the stack's own empty states, wholly or in part"}, "r²SCAN": {"+2": "an electron lay in the stack's own empty states, wholly or in part", "0": "an electron lay in the stack's own empty states, wholly or in part"}}, "agreement_of_the_functionals": {"formation_energies_of_one_sign": "1 of 1"}, "run_times": ["r²SCAN relaxation in our DFT code, 15 runs (260 to 261 atoms): 135 to 1,075 s each on 16 vCPUs (AMD EPYC, AMD EPYC 9755, Intel Xeon, Intel Xeon 6975P-C).", "search of the defect's forms with the learned potential PET-MAD, 2 runs (261 atoms): 471 to 624 s each on 16 vCPUs (AMD EPYC, Intel Xeon).", "r²SCAN single point with a search for lower states in our DFT code, 2 runs (260 to 261 atoms): 209 to 226 s each on 32 vCPUs (AMD EPYC).", "r²SCAN rough single points on the proposed forms in our DFT code, 8 runs (261 atoms): 129 to 588 s each on 16 vCPUs (AMD EPYC, Intel Xeon).", "relaxations with a learned potential, and not DFT, 2 runs (261 atoms): 11 to 26 s each on one shared H100.", "r²SCAN relaxation in our DFT code, 2 runs (260 to 261 atoms): 23 to 24 s each on one H100.", "r²SCAN single point with a search for lower states in our DFT code (261 atoms): 20 s on one H100.", "HSE06 relaxation in our DFT code (260 atoms): 35 s on one H200.", "HSE06 single point with a search for lower states in our DFT code (260 atoms): 1,199 s on 32 vCPUs (AMD EPYC).", "HSE06 relaxation in our DFT code, 5 runs (261 to 521 atoms): 24 to 79 s each on one H100.", "HSE06 single point with a search for lower states in our DFT code (261 atoms): 65 s on one H100.", "HISS single point with a search for lower states in our DFT code (261 atoms): 83 s on one H100.", "HISS single point with a search for lower states in our DFT code (260 atoms): 1,479 s on 32 vCPUs (AMD EPYC).", "TASK single point with a search for lower states in our DFT code (261 atoms): 19 s on one H100.", "TASK single point with a search for lower states in our DFT code (260 atoms): 177 s on 32 vCPUs (AMD EPYC)."]}